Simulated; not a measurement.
{"formula": "Mn3SiS2F6", "space_group": "C2", "property": "Bader charges", "method": {"name": "r²SCAN+U (U = 1.7 eV on Mn), with Bader's analysis of the density", "program": "our DFT code", "known_error": "In our tests on over 100 crystals, our DFT code's and VASP's mean charges of an element differed by 0.01 e in the median, and by about 0.3 e at most, in perchlorates, where our DFT code's match a calculation with all the electrons."}, "notes": ["Sites are numbered by element in the order of the structure's list, and are given only where an element's atoms differ by 0.05 e or more.", "A Bader charge is not an oxidation state: in a salt it's usually smaller, and in an alloy it also counts how the atoms share the space.", "Our own script averages the atoms' charges, and gives any maximum of the density on a bond between two like atoms of a non-metal or metalloid to those atoms.", "The remaining notes are on the crystal's structure and ground state.", "In our tests on five chlorides and bromides, the gap in r²SCAN with a U was up to 1.5 eV too narrow. We have tested no fluoride, whose gap may be several eV too narrow.", "r²SCAN+U can choose the wrong magnetic order, or give one to a crystal that really has none."], "structure": {"cell": {"a": 12.773, "b": 6.106, "c": 4.381, "beta": 94.23}, "sites": [["Mn", "2a", 0, 0, 0], ["Mn", "4c", 0.2402, 0.1722, 0.7334], ["Si", "2b", 0, 0.5191, 0.5], ["S", "4c", 0.1829, 0.0309, 0.2181], ["F", "4c", 0.0531, 0.7182, 0.7335], ["F", "4c", 0.0545, 0.3184, 0.7317], ["F", "4c", 0.1086, 0.518, 0.3042]], "relaxed_in": "r²SCAN+U (U = 1.7 eV on Mn)", "starting_structure": "a calculated one from the Open Quantum Materials Database"}, "values": {"mean_charges_e": {"Mn": 1.43, "Si": 3.42, "S": -1.22, "F": -0.88}, "charges_of_unlike_sites_e": {"Mn1": 1.52, "Mn2": 1.39}, "mean_basin_volumes_Å3": {"Mn": 12.5, "Si": 2.3, "S": 27.7, "F": 12.5}}, "ground_state": {"method": "r²SCAN+U", "program": "our DFT code", "energy_above_hull_meV_per_atom": 59, "magnetic_order": "antiferromagnetic"}, "notes_on_the_results": {"notes": ["The remaining notes are on the crystal's structure and ground state.", "The crystal's relaxation began in space group P-3m1 with 12 atoms in the primitive cell, and didn't keep that symmetry."]}, "run_times": {"this_property": ["Our DFT code, r²SCAN+U single point with Bader charges (24 atoms, 144 k-points, spin-polarised): 8.8 min on 4 vCPUs (Intel Xeon)."]}}